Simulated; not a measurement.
{"material": "Cr on β-Ga₂O₃(001)", "family": "contacts to zinc oxide and gallium oxide", "design": {"semiconductor": "beta-Ga2O3", "face": "(001)", "contact": "Cr"}, "name": "Cr on β-Ga₂O₃(001)", "semiconductor": "beta-Ga2O3", "semiconductor_face": "(001)", "contact": "Cr", "contact_structure": "bcc", "contact_space_group": "Im-3m", "spin": "none, so any magnetic order is left out", "terminating_element": null, "segregated_element": null, "method": "Periodic cells of alternating semiconductor and contact, each with two interfaces and its own orientation of the contact, which takes the strain. The learned potential PET-MAD chose each cell's endings and arrangement. The DFT code then relaxed all but the semiconductor's middle in r²SCAN (PAW, 480 eV). A barrier joins r²SCAN's Fermi level to the bulk's HSE06 band edges through the electrostatic potential in that middle. It and the interface energy are means of the cell's two interfaces. The interface energy is against the bulk semiconductor and the strained contact, whose strain energy is the learned potential's, at the chemical potentials given, which are in the middle of any range that is left free, and against the pure element for any added atoms. That with no reservoir has each cell at the potentials that favour it least, of those that the two crystals allow. A relaxation has settled once its forces are under 0.12 eV/Å and the next step promises under 0.03 eV, or once they are under 0.35 eV/Å and two steps have gained under 0.03 eV.", "check_against_measurements": {"summary": "This method failed its comparison with measurements on such contacts. Against published electron barriers of 28 contacts on ZnO and β-Ga₂O₃, it was 0.57 eV off (root mean square), and 0.28 eV too low on average. The difference between two contacts was 0.75 eV off, which is worse than the 0.25 eV of predicting none, as it makes barriers vary with the metal far more than measured ones do. Compounds and interface energies are unchecked. That comparison came before the search was made to favour stoichiometric faces, and a rerun of most of its cases was still worse than predicting none. The calculated gaps of ZnO and β-Ga₂O₃ are only 2.50 and 4.19 eV, against a measured 3.35 (as quoted in Allen's thesis, University of Canterbury, 2008) and 4.88 (as quoted by Mock et al., Physical Review B 96, 245205, 2017), so hole barriers are probably too low. So these values are this method's, and aren't known to be a real contact's.", "properties": {}}, "notes": ["every interface is clean and at 0 K; the search lets the outer 3 to 4 Å of each crystal mix, which for a reactive metal can take up most or all of the contact, as that may be only 11 Å thick", "the search is short and can miss the lowest arrangement, and the barriers have no image lowering or band bending", "the k-mesh is shifted to leave out the zone's centre, so states at a band's very edge aren't sampled; a negative barrier means that the Fermi level lies in the band, and its size is rough", "in choosing the cells, any more or less O than a stoichiometric face has was priced at whichever end of the semiconductor's range of chemical potentials favours it least"], "caution": "Some of these results are doubtful; see the notes after them.", "electron_barrier_eV": 0.21, "hole_barrier_eV": 3.97, "hse06_band_gap_eV": 4.19, "interface_energy_J_per_m2": 2.14, "interface_energy_with_no_reservoir_J_per_m2": 2.39, "values_are": "means over the cells", "cells_without_a_result": 0, "barrier_standard_error_eV": 0.16, "barrier_standard_error_is": "from the 0.27 eV by which such a contact's cells usually scatter", "chemical_potentials_against_the_elements_eV": {"Ga": -2.61, "O": -1.74, "Cr": 0.0}, "cells": [{"contact_face": "(100)", "contact_strains_percent": [4.3, -0.9], "area_angstrom2": 74.5, "formula": "Cr81Ga64O96", "electron_barrier_eV": 0.14, "hole_barrier_eV": 4.04, "interface_energy_J_per_m2": 2.43, "k_mesh": [4, 2, 1], "largest_force_eV_per_angstrom": 0.039, "relaxation_settled": true, "thickest_mixed_layer_angstrom": 0.0, "contact_atoms": 81, "contact_atoms_over_3.6_angstrom_from_the_semiconductors": 45, "structure_from_the_learned_potential": {"lattice_angstrom": [[-1.519, 6.128, 0.0], [-12.153, 0.0, 0.0], [3.42, 1.908, 35.509]], "species": ["Cr", "Cr", "Cr", "Cr", "Cr", "Cr", "Cr", "Cr", "Cr", "Cr", "Cr", "Cr", "Cr", "Cr", "Cr", "Cr", "Cr", "Cr", "Cr", "Cr", "Cr", "Cr", "Cr", "Cr", "Cr", "Cr", "Cr", "O", "O", "O", "O", "Ga", "O", "Ga", "Ga", "Ga", "O", "O", "O", "Ga", "Ga", "Ga", "Ga", "O", "O", "O", "O", "O", "O", "O", "O", "Ga", "Ga", "Ga", "Ga", "O", "O", "O", "O", "Ga", "Ga", "Ga", "Ga", "O", "O", "O", "O", "O", "O", "O", "O", "Ga", "Ga", "Ga", "Ga", "O", "O", "O", "O", "Ga", "Ga", "Ga", "Ga", "O", "O", "O", "O", "O", "O", "O", "O", "Ga", "Ga", "Ga", "Ga", "O", "O", "O", "O", "Ga", "Ga", "Ga", "Ga", "O", "O", "O", "O", "O", "O", "O", "O", "Ga", "Ga", "Ga", "Ga", "O", "O", "O", "O", "Ga", "Ga", "Ga", "Ga", "O", "O", "O", "O", "O", "O", "O", "O", "Ga", "Ga", "Ga", "Ga", "O", "O", "O", "O", "Ga", "Ga", "Ga", "Ga", "O", "O", "O", "O", "O", "O", "O", "O", "Ga", "Ga", "Ga", "Ga", "O", "O", "O", "O", "Ga", "Ga", "Ga", "Ga", "O", "O", "O", "O", "O", "O", "O", "O", "Ga", "Ga", "Ga", "Ga", "O", "O", "O", "Ga", "Ga", "Ga", "Ga", "O", "O", "O", "O", "O", "Cr", "Cr", "Cr", "Cr", "Cr", "Cr", "Cr", "Cr", "Cr", "Cr", "Cr", "Cr", "Cr", "Cr", "Cr", "Cr", "Cr", "Cr", "Cr", "Cr", "Cr", "Cr", "Cr", "Cr", "Cr", "Cr", "Cr", "Cr", "Cr", "Cr", "Cr", "Cr", "Cr", "Cr", "Cr", "Cr", "Cr", "Cr", "Cr", "Cr", "Cr", "Cr", "Cr", "Cr", "Cr", "Cr", "Cr", "Cr", "Cr", "Cr", "Cr", "Cr", "Cr", "Cr"], "cartesian_positions_angstrom": [[-1.127, 0.032, -15.003], [-12.581, 2.748, -14.967], [-11.938, 5.473, -14.958], [-3.315, 3.445, -14.955], [-3.998, 0.746, -14.928], [-9.059, 4.81, -14.895], [-6.19, 4.15, -14.894], [-6.858, 1.445, -14.869], [-9.716, 2.091, -14.869], [-11.545, 1.047, -13.535], [-4.401, 5.18, -13.537], [-2.166, 1.731, -13.538], [-7.34, 5.915, -13.504], [-8.689, 0.407, -13.486], [-5.092, 2.461, -13.448], [-1.506, 4.436, -13.473], [-7.9, 3.131, -13.287], [-10.79, 3.745, -13.292], [-1.22, -0.018, -12.292], [-11.985, 5.461, -12.252], [-12.57, 2.654, -12.222], [-9.061, 4.977, -12.164], [-3.238, 3.288, -12.169], [-6.11, 4.516, -12.138], [-4.01, 0.939, -12.116], [-6.85, 1.423, -12.078], [-9.792, 1.824, -12.056], [-7.522, 0.114, -10.687], [-10.541, 0.392, -10.693], [-6.043, 5.9, -10.664], [-1.459, 0.146, -10.532], [-10.751, 3.66, -10.46], [-3.466, 2.042, -10.455], [-7.73, 3.456, -10.414], [-1.642, 3.831, -10.407], [-4.818, 3.422, -10.266], [-12.276, 2.5, -10.116], [-9.246, 2.39, -10.039], [-6.267, 2.193, -10.034], [-6.048, 0.345, -9.432], [-3.031, 0.371, -9.438], [-12.133, 0.673, -9.423], [-9.08, 0.52, -9.414], [-10.675, 4.735, -8.888], [-1.501, 4.789, -8.846], [-7.621, 4.613, -8.83], [-4.558, 4.604, -8.792], [-4.546, 0.597, -8.148], [-10.652, 0.68, -8.11], [-7.605, 0.601, -8.103], [-1.549, 0.658, -8.098], [-12.159, 4.848, -7.454], [-9.114, 4.804, -7.437], [-3.039, 4.84, -7.421], [-6.076, 4.779, -7.406], [-3.045, 2.91, -7.254], [-12.164, 2.929, -7.219], [-6.07, 2.876, -7.186], [-9.108, 2.907, -7.182], [-4.544, 1.933, -6.806], [-7.595, 1.939, -6.789], [-1.529, 1.99, -6.784], [-10.644, 2.0, -6.777], [-1.522, 5.174, -6.286], [-10.637, 5.161, -6.297], [-7.59, 5.18, -6.285], [-4.56, 5.188, -6.276], [-10.638, 1.483, -5.043], [-7.597, 1.471, -5.039], [-4.551, 1.48, -5.052], [-1.521, 1.492, -5.046], [-1.519, 4.751, -4.484], [-10.634, 4.751, -4.484], [-7.596, 4.751, -4.484], [-4.557, 4.751, -4.484], [-12.153, 3.757, -4.196], [-9.115, 3.757, -4.196], [-6.076, 3.757, -4.196], [-3.038, 3.757, -4.196], [-12.153, 1.848, -3.866], [-9.115, 1.848, -3.866], [-6.076, 1.848, -3.866], [-3.038, 1.848, -3.866], [-1.519, 6.085, -3.178], [-10.634, 6.085, -3.178], [-7.596, 6.085, -3.178], [-4.557, 6.085, -3.178], [-10.634, 2.013, -2.462], [-7.596, 2.013, -2.462], [-4.557, 2.013, -2.462], [-1.519, 2.013, -2.462], [-10.634, 0.123, -1.775], [-7.596, 0.123, -1.775], [-4.557, 0.123, -1.775], [-1.519, 0.123, -1.775], [-12.153, 4.341, -1.445], [-9.115, 4.341, -1.445], [-6.076, 4.341, -1.445], [-3.038, 4.341, -1.445], [-10.634, 3.348, -1.156], [-7.596, 3.348, -1.156], [-4.557, 3.348, -1.156], [-1.519, 3.348, -1.156], [-12.153, 0.476, -0.616], [-9.115, 0.476, -0.616], [-6.076, 0.476, -0.616], [-3.038, 0.476, -0.616], [-10.634, 2.88, 0.616], [-7.596, 2.88, 0.616], [-4.557, 2.88, 0.616], [-1.519, 2.88, 0.616], [-12.153, 0.008, 1.156], [-9.115, 0.008, 1.156], [-6.076, 0.008, 1.156], [-3.038, 0.008, 1.156], [-12.153, 5.143, 1.445], [-9.115, 5.143, 1.445], [-6.076, 5.143, 1.445], [-3.038, 5.143, 1.445], [-12.153, 3.233, 1.775], [-9.115, 3.233, 1.775], [-6.076, 3.233, 1.775], [-3.038, 3.233, 1.775], [-12.153, 1.343, 2.462], [-9.115, 1.343, 2.462], [-6.076, 1.343, 2.462], [-3.038, 1.343, 2.462], [-10.634, 3.399, 3.178], [-7.596, 3.399, 3.178], [-4.557, 3.399, 3.178], [-1.519, 3.399, 3.178], [-10.634, 1.509, 3.866], [-7.596, 1.509, 3.866], [-4.557, 1.509, 3.866], [-1.519, 1.509, 3.866], [-12.153, 5.727, 4.196], [-9.115, 5.727, 4.196], [-6.076, 5.727, 4.196], [-3.038, 5.727, 4.196], [-10.634, 4.734, 4.484], [-7.596, 4.734, 4.484], [-4.557, 4.734, 4.484], [-1.519, 4.734, 4.484], [-12.16, 1.877, 5.052], [-9.113, 1.886, 5.039], [-6.072, 1.873, 5.043], [-3.037, 1.863, 5.046], [-10.64, 4.303, 6.284], [-7.592, 4.323, 6.296], [-4.556, 4.312, 6.287], [-1.518, 4.298, 6.276], [-6.065, 1.356, 6.776], [-3.028, 1.366, 6.785], [-9.114, 1.417, 6.788], [-12.166, 1.423, 6.806], [-7.602, 0.449, 7.179], [-10.64, 0.48, 7.184], [-4.546, 0.427, 7.22], [-1.511, 0.447, 7.255], [-12.155, 4.705, 7.404], [-3.039, 4.645, 7.424], [-9.116, 4.68, 7.434], [-6.071, 4.636, 7.456], [-3.007, 2.699, 8.097], [-9.106, 2.757, 8.1], [-6.059, 2.675, 8.109], [-12.166, 2.762, 8.146], [-1.519, 4.88, 8.792], [-10.609, 4.872, 8.828], [-4.577, 4.692, 8.849], [-7.558, 4.749, 8.885], [-7.632, 2.837, 9.412], [-4.577, 2.681, 9.421], [-1.528, 2.989, 9.439], [-10.664, 3.013, 9.431], [-10.445, 1.165, 10.03], [-7.461, 0.965, 10.036], [-4.433, 0.856, 10.121], [-13.414, 6.063, 10.262], [-10.5, 6.031, 10.404], [-7.479, 5.826, 10.454], [-4.436, 5.632, 10.426], [-1.084, 1.332, 10.469], [-3.099, 3.211, 10.534], [-12.178, 3.594, 10.663], [-6.168, 2.968, 10.691], [-9.184, 3.237, 10.685], [-6.907, 1.56, 12.055], [-9.861, 1.935, 12.079], [-12.698, 2.437, 12.117], [-12.107, 4.982, 12.136], [-1.305, 0.085, 12.166], [-9.16, 4.509, 12.16], [-4.139, 0.72, 12.225], [-6.246, 4.039, 12.249], [-3.339, 3.388, 12.295], [-7.438, 5.75, 13.294], [-8.81, 0.238, 13.293], [-4.569, 5.057, 13.464], [-11.615, 0.901, 13.453], [-8.021, 2.961, 13.486], [-10.888, 3.578, 13.504], [-5.163, 2.321, 13.534], [-2.39, 1.636, 13.542], [-1.673, 4.311, 13.538], [-6.994, 1.275, 14.871], [-9.852, 1.919, 14.871], [-12.039, 5.341, 14.895], [-9.171, 4.683, 14.895], [-12.713, 2.618, 14.931], [-2.76, 6.049, 14.954], [-6.294, 4.021, 14.958], [-4.129, 0.618, 14.971], [-3.429, 3.333, 15.006], [-7.41, 5.706, 16.299], [-8.749, 0.245, 16.263], [-11.618, 0.92, 16.315], [-2.343, 1.614, 16.37], [-5.214, 2.3, 16.36], [-8.078, 2.977, 16.305], [-10.941, 3.651, 16.314], [-1.664, 4.338, 16.361], [-4.538, 5.026, 16.367], [-4.117, 0.593, 17.789], [-6.982, 1.271, 17.73], [-9.85, 1.95, 17.708], [-12.722, 2.636, 17.756], [-3.441, 3.322, 17.804], [-6.309, 4.001, 17.781], [-9.173, 4.68, 17.722], [-12.046, 5.358, 17.729], [-2.764, 6.042, 17.782], [-2.348, 1.619, 19.198], [-5.212, 2.295, 19.205], [-8.074, 2.972, 19.149], [-10.947, 3.657, 19.143], [-1.673, 4.351, 19.199], [-4.542, 5.027, 19.25], [-7.398, 5.695, 19.211], [-8.751, 0.245, 19.143], [-11.626, 0.932, 19.152]]}, "structure_relaxed_in_r2scan": {"lattice_angstrom": [[-1.519, 6.128, 0.0], [-12.153, 0.0, 0.0], [3.453, 2.009, 35.436]], "species": ["Cr", "Cr", "Cr", "Cr", "Cr", "Cr", "Cr", "Cr", "Cr", "Cr", "Cr", "Cr", "Cr", "Cr", "Cr", "Cr", "Cr", "Cr", "Cr", "Cr", "Cr", "Cr", "Cr", "Cr", "Cr", "Cr", "Cr", "O", "O", "O", "O", "Ga", "O", "Ga", "Ga", "Ga", "O", "O", "O", "Ga", "Ga", "Ga", "Ga", "O", "O", "O", "O", "O", "O", "O", "O", "Ga", "Ga", "Ga", "Ga", "O", "O", "O", "O", "Ga", "Ga", "Ga", "Ga", "O", "O", "O", "O", "O", "O", "O", "O", "Ga", "Ga", "Ga", "Ga", "O", "O", "O", "O", "Ga", "Ga", "Ga", "Ga", "O", "O", "O", "O", "O", "O", "O", "O", "Ga", "Ga", "Ga", "Ga", "O", "O", "O", "O", "Ga", "Ga", "Ga", "Ga", "O", "O", "O", "O", "O", "O", "O", "O", "Ga", "Ga", "Ga", "Ga", "O", "O", "O", "O", "Ga", "Ga", "Ga", "Ga", "O", "O", "O", "O", "O", "O", "O", "O", "Ga", "Ga", "Ga", "Ga", "O", "O", "O", "O", "Ga", "Ga", "Ga", "Ga", "O", "O", "O", "O", "O", "O", "O", "O", "Ga", "Ga", "Ga", "Ga", "O", "O", "O", "O", "Ga", "Ga", "Ga", "Ga", "O", "O", "O", "O", "O", "O", "O", "O", "Ga", "Ga", "Ga", "Ga", "O", "O", "O", "Ga", "Ga", "Ga", "Ga", "O", "O", "O", "O", "O", "Cr", "Cr", "Cr", "Cr", "Cr", "Cr", "Cr", "Cr", "Cr", "Cr", "Cr", "Cr", "Cr", "Cr", "Cr", "Cr", "Cr", "Cr", "Cr", "Cr", "Cr", "Cr", "Cr", "Cr", "Cr", "Cr", "Cr", "Cr", "Cr", "Cr", "Cr", "Cr", "Cr", "Cr", "Cr", "Cr", "Cr", "Cr", "Cr", "Cr", "Cr", "Cr", "Cr", "Cr", "Cr", "Cr", "Cr", "Cr", "Cr", "Cr", "Cr", "Cr", "Cr", "Cr"], "cartesian_positions_angstrom": [[-1.13, -0.039, -14.988], [-12.589, 2.685, -14.961], [-11.932, 5.398, -14.96], [-3.333, 3.386, -14.952], [-4.014, 0.686, -14.93], [-9.079, 4.746, -14.922], [-6.228, 4.086, -14.914], [-6.882, 1.391, -14.886], [-9.736, 2.027, -14.879], [-11.572, 0.97, -13.55], [-4.42, 5.103, -13.542], [-2.159, 1.648, -13.558], [-7.384, 5.854, -13.518], [-8.72, 0.332, -13.502], [-5.103, 2.41, -13.475], [-1.507, 4.354, -13.508], [-7.935, 3.067, -13.341], [-10.817, 3.677, -13.361], [-1.316, -0.176, -12.258], [-12.024, 5.376, -12.225], [-12.524, 2.563, -12.207], [-9.075, 4.942, -12.159], [-3.161, 3.219, -12.191], [-6.232, 4.505, -12.134], [-4.047, 0.87, -12.118], [-6.841, 1.415, -12.08], [-9.767, 1.747, -12.03], [-7.534, 0.115, -10.67], [-10.529, 0.367, -10.67], [-6.096, 5.879, -10.646], [-1.451, 0.208, -10.516], [-10.733, 3.68, -10.462], [-3.502, 1.971, -10.542], [-7.712, 3.451, -10.368], [-1.544, 3.985, -10.522], [-4.784, 3.431, -10.33], [-12.239, 2.5, -10.101], [-9.224, 2.368, -10.026], [-6.237, 2.181, -10.032], [-6.051, 0.35, -9.429], [-3.037, 0.381, -9.455], [-12.116, 0.705, -9.41], [-9.068, 0.518, -9.4], [-10.657, 4.735, -8.833], [-1.492, 4.813, -8.828], [-7.624, 4.623, -8.762], [-4.556, 4.618, -8.784], [-4.539, 0.611, -8.129], [-10.64, 0.697, -8.075], [-7.602, 0.616, -8.07], [-1.555, 0.674, -8.073], [-12.162, 4.866, -7.467], [-9.118, 4.825, -7.426], [-3.032, 4.863, -7.452], [-6.073, 4.798, -7.417], [-3.044, 2.936, -7.198], [-12.161, 2.954, -7.147], [-6.068, 2.898, -7.123], [-9.106, 2.933, -7.103], [-4.54, 1.946, -6.81], [-7.593, 1.954, -6.783], [-1.528, 2.002, -6.785], [-10.642, 2.011, -6.769], [-1.525, 5.19, -6.266], [-10.642, 5.187, -6.267], [-7.585, 5.208, -6.254], [-4.558, 5.196, -6.259], [-10.638, 1.499, -5.017], [-7.596, 1.489, -5.015], [-4.55, 1.501, -5.033], [-1.52, 1.512, -5.024], [-1.519, 4.751, -4.484], [-10.634, 4.751, -4.484], [-7.596, 4.751, -4.484], [-4.557, 4.751, -4.484], [-12.153, 3.757, -4.196], [-9.115, 3.757, -4.196], [-6.076, 3.757, -4.196], [-3.038, 3.757, -4.196], [-12.153, 1.848, -3.866], [-9.115, 1.848, -3.866], [-6.076, 1.848, -3.866], [-3.038, 1.848, -3.866], [-1.519, 6.085, -3.178], [-10.634, 6.085, -3.178], [-7.596, 6.085, -3.178], [-4.557, 6.085, -3.178], [-10.634, 2.013, -2.462], [-7.596, 2.013, -2.462], [-4.557, 2.013, -2.462], [-1.519, 2.013, -2.462], [-10.634, 0.123, -1.775], [-7.596, 0.123, -1.775], [-4.557, 0.123, -1.775], [-1.519, 0.123, -1.775], [-12.153, 4.341, -1.445], [-9.115, 4.341, -1.445], [-6.076, 4.341, -1.445], [-3.038, 4.341, -1.445], [-10.634, 3.348, -1.156], [-7.596, 3.348, -1.156], [-4.557, 3.348, -1.156], [-1.519, 3.348, -1.156], [-12.153, 0.476, -0.616], [-9.115, 0.476, -0.616], [-6.076, 0.476, -0.616], [-3.038, 0.476, -0.616], [-10.634, 2.88, 0.616], [-7.596, 2.88, 0.616], [-4.557, 2.88, 0.616], [-1.519, 2.88, 0.616], [-12.153, 0.008, 1.156], [-9.115, 0.008, 1.156], [-6.076, 0.008, 1.156], [-3.038, 0.008, 1.156], [-12.153, 5.143, 1.445], [-9.115, 5.143, 1.445], [-6.076, 5.143, 1.445], [-3.038, 5.143, 1.445], [-12.153, 3.233, 1.775], [-9.115, 3.233, 1.775], [-6.076, 3.233, 1.775], [-3.038, 3.233, 1.775], [-12.153, 1.343, 2.462], [-9.115, 1.343, 2.462], [-6.076, 1.343, 2.462], [-3.038, 1.343, 2.462], [-10.634, 3.399, 3.178], [-7.596, 3.399, 3.178], [-4.557, 3.399, 3.178], [-1.519, 3.399, 3.178], [-10.634, 1.509, 3.866], [-7.596, 1.509, 3.866], [-4.557, 1.509, 3.866], [-1.519, 1.509, 3.866], [-12.153, 5.727, 4.196], [-9.115, 5.727, 4.196], [-6.076, 5.727, 4.196], [-3.038, 5.727, 4.196], [-10.634, 4.734, 4.484], [-7.596, 4.734, 4.484], [-4.557, 4.734, 4.484], [-1.519, 4.734, 4.484], [-12.161, 1.853, 5.033], [-9.114, 1.865, 5.016], [-6.073, 1.856, 5.017], [-3.037, 1.843, 5.024], [-10.645, 4.276, 6.254], [-7.587, 4.296, 6.267], [-4.552, 4.294, 6.266], [-1.519, 4.287, 6.259], [-6.069, 1.342, 6.768], [-3.03, 1.352, 6.785], [-9.118, 1.4, 6.783], [-12.171, 1.408, 6.81], [-7.606, 0.42, 7.103], [-10.643, 0.454, 7.123], [-4.55, 0.399, 7.146], [-1.514, 0.417, 7.198], [-12.158, 4.683, 7.418], [-3.044, 4.618, 7.452], [-9.112, 4.656, 7.426], [-6.068, 4.615, 7.468], [-3.004, 2.68, 8.074], [-9.11, 2.737, 8.07], [-6.071, 2.655, 8.075], [-12.172, 2.741, 8.13], [-1.522, 4.864, 8.784], [-10.605, 4.858, 8.763], [-4.584, 4.667, 8.827], [-7.575, 4.746, 8.834], [-7.644, 2.835, 9.4], [-4.596, 2.646, 9.41], [-1.521, 2.972, 9.455], [-10.66, 3.003, 9.429], [-10.475, 1.172, 10.032], [-7.488, 0.984, 10.026], [-4.472, 0.851, 10.1], [-13.447, 6.049, 10.33], [-10.519, 6.029, 10.369], [-7.499, 5.801, 10.463], [-4.533, 5.496, 10.52], [-1.058, 1.38, 10.541], [-3.108, 3.145, 10.516], [-12.135, 3.599, 10.646], [-6.183, 2.985, 10.67], [-9.178, 3.236, 10.67], [-6.945, 1.607, 12.03], [-9.871, 1.936, 12.08], [-12.666, 2.48, 12.118], [-12.0, 4.974, 12.135], [-1.399, 0.132, 12.191], [-9.156, 4.536, 12.16], [-4.188, 0.786, 12.208], [-6.207, 4.102, 12.226], [-3.245, 3.526, 12.258], [-7.415, 5.798, 13.362], [-8.778, 0.28, 13.34], [-4.572, 5.121, 13.508], [-11.611, 0.938, 13.474], [-7.994, 3.016, 13.503], [-10.848, 3.621, 13.518], [-5.142, 2.377, 13.551], [-2.401, 1.699, 13.558], [-1.659, 4.372, 13.542], [-6.978, 1.319, 14.879], [-9.832, 1.955, 14.886], [-12.005, 5.388, 14.915], [-9.154, 4.729, 14.923], [-12.699, 2.66, 14.931], [-2.747, 6.088, 14.953], [-6.301, 4.076, 14.96], [-4.125, 0.661, 14.961], [-3.43, 3.385, 14.989], [-7.4, 5.747, 16.281], [-8.74, 0.284, 16.252], [-11.611, 0.965, 16.294], [-2.329, 1.667, 16.344], [-5.208, 2.351, 16.34], [-8.061, 3.015, 16.286], [-10.924, 3.689, 16.291], [-1.645, 4.386, 16.328], [-4.521, 5.079, 16.34], [-4.098, 0.643, 17.733], [-6.964, 1.308, 17.693], [-9.834, 1.981, 17.681], [-12.707, 2.677, 17.718], [-3.428, 3.372, 17.755], [-6.297, 4.045, 17.743], [-9.164, 4.711, 17.704], [-12.028, 5.394, 17.702], [-2.753, 6.088, 17.734], [-2.338, 1.665, 19.145], [-5.201, 2.339, 19.15], [-8.053, 3.003, 19.097], [-10.932, 3.687, 19.092], [-1.65, 4.389, 19.142], [-4.522, 5.07, 19.184], [-7.381, 5.735, 19.156], [-8.741, 0.275, 19.096], [-11.616, 0.968, 19.108]]}}, {"contact_face": "(110)", "contact_strains_percent": [2.6, -3.8], "area_angstrom2": 55.9, "formula": "Cr70Ga48O75", "electron_barrier_eV": 0.3, "hole_barrier_eV": 3.88, "interface_energy_J_per_m2": 1.58, "rough_electron_barriers_at_the_semiconductors_upper_and_lower_faces_from_the_field_in_its_middle_eV": [0.2, 0.4], "k_mesh": [4, 4, 1], "largest_force_eV_per_angstrom": 0.109, "relaxation_settled": true, "thickest_mixed_layer_angstrom": 0.0, "contact_atoms": 70, "contact_atoms_over_3.6_angstrom_from_the_semiconductors": 43, "structure_from_the_learned_potential": {"lattice_angstrom": [[-1.519, 6.128, 0.0], [-9.115, 0.0, 0.0], [-0.404, -0.298, 37.082]], "species": ["Cr", "Cr", "Cr", "Cr", "Cr", "Cr", "Cr", "Cr", "Cr", "Cr", "Cr", "Cr", "Cr", "Cr", "Cr", "Cr", "Cr", "Cr", "Cr", "Cr", "O", "O", "O", "O", "O", "Ga", "Ga", "Ga", "O", "O", "Ga", "O", "Ga", "Ga", "O", "O", "O", "O", "O", "O", "Ga", "Ga", "Ga", "O", "O", "O", "Ga", "Ga", "Ga", "O", "O", "O", "O", "O", "O", "Ga", "Ga", "Ga", "O", "O", "O", "Ga", "Ga", "Ga", "O", "O", "O", "O", "O", "O", "Ga", "Ga", "Ga", "O", "O", "O", "Ga", "Ga", "Ga", "O", "O", "O", "O", "O", "O", "Ga", "Ga", "Ga", "O", "O", "O", "Ga", "Ga", "Ga", "O", "O", "O", "O", "O", "O", "Ga", "Ga", "Ga", "O", "O", "O", "Ga", "Ga", "Ga", "O", "O", "O", "O", "O", "O", "Ga", "Ga", "Ga", "O", "O", "O", "Ga", "Ga", "Ga", "O", "O", "O", "O", "O", "O", "Ga", "Ga", "Ga", "O", "O", "Ga", "O", "Ga", "Ga", "O", "O", "O", "O", "Cr", "Cr", "Cr", "Cr", "Cr", "Cr", "Cr", "Cr", "Cr", "Cr", "Cr", "Cr", "Cr", "Cr", "Cr", "Cr", "Cr", "Cr", "Cr", "Cr", "Cr", "Cr", "Cr", "Cr", "Cr", "Cr", "Cr", "Cr", "Cr", "Cr", "Cr", "Cr", "Cr", "Cr", "Cr", "Cr", "Cr", "Cr", "Cr", "Cr", "Cr", "Cr", "Cr", "Cr", "Cr", "Cr", "Cr", "Cr", "Cr", "Cr"], "cartesian_positions_angstrom": [[-5.96, 4.085, -14.529], [-6.271, 1.574, -14.516], [-3.858, 2.829, -14.512], [-3.529, 5.277, -14.497], [-4.126, 0.351, -14.492], [-8.404, 2.815, -14.489], [-8.1, 5.271, -14.479], [-1.68, 1.549, -14.469], [-1.415, 4.051, -14.466], [-8.683, 0.343, -14.437], [-5.041, 2.196, -12.63], [-2.587, 3.379, -12.608], [-7.087, 3.386, -12.592], [-9.621, 2.255, -12.527], [-3.002, 0.955, -12.513], [-7.568, 0.991, -12.444], [-6.924, 5.855, -12.428], [-2.35, 5.713, -12.404], [-9.174, 4.539, -12.393], [-4.674, 4.514, -12.375], [-6.26, 4.545, -11.254], [-9.105, 0.849, -11.251], [-4.498, 0.969, -11.269], [-3.83, 5.944, -11.136], [-8.377, 5.951, -11.106], [-1.469, 3.458, -10.268], [-4.5, 3.271, -10.202], [-7.642, 3.368, -10.167], [-6.103, 2.354, -9.702], [-2.93, 2.36, -9.691], [-3.023, 0.472, -9.443], [-9.15, 2.531, -9.43], [-6.1, 0.49, -9.415], [-9.132, 0.643, -9.321], [-1.537, 4.84, -8.941], [-4.564, 4.676, -8.853], [-7.595, 4.73, -8.818], [-4.544, 0.615, -8.208], [-7.594, 0.644, -8.136], [-1.545, 0.626, -8.129], [-6.071, 4.807, -7.424], [-3.052, 4.828, -7.43], [-9.108, 4.828, -7.411], [-6.071, 2.92, -7.081], [-3.045, 2.94, -7.091], [-9.117, 2.966, -6.945], [-4.552, 1.934, -6.794], [-1.529, 1.974, -6.762], [-7.595, 1.97, -6.75], [-1.526, 5.213, -6.3], [-7.582, 5.237, -6.28], [-4.564, 5.224, -6.285], [-7.592, 1.438, -5.023], [-4.556, 1.461, -5.044], [-1.526, 1.446, -5.029], [-1.519, 4.751, -4.484], [-7.596, 4.751, -4.484], [-4.557, 4.751, -4.484], [-9.115, 3.757, -4.196], [-6.076, 3.757, -4.196], [-3.038, 3.757, -4.196], [-9.115, 1.848, -3.866], [-6.076, 1.848, -3.866], [-3.038, 1.848, -3.866], [-1.519, 6.085, -3.178], [-7.596, 6.085, -3.178], [-4.557, 6.085, -3.178], [-7.596, 2.013, -2.462], [-4.557, 2.013, -2.462], [-1.519, 2.013, -2.462], [-7.596, 0.123, -1.775], [-4.557, 0.123, -1.775], [-1.519, 0.123, -1.775], [-9.115, 4.341, -1.445], [-6.076, 4.341, -1.445], [-3.038, 4.341, -1.445], [-7.596, 3.348, -1.156], [-4.557, 3.348, -1.156], [-1.519, 3.348, -1.156], [-9.115, 0.476, -0.616], [-6.076, 0.476, -0.616], [-3.038, 0.476, -0.616], [-7.596, 2.88, 0.616], [-4.557, 2.88, 0.616], [-1.519, 2.88, 0.616], [-9.115, 0.008, 1.156], [-6.076, 0.008, 1.156], [-3.038, 0.008, 1.156], [-9.115, 5.143, 1.445], [-6.076, 5.143, 1.445], [-3.038, 5.143, 1.445], [-9.115, 3.233, 1.775], [-6.076, 3.233, 1.775], [-3.038, 3.233, 1.775], [-9.115, 1.343, 2.462], [-6.076, 1.343, 2.462], [-3.038, 1.343, 2.462], [-7.596, 3.399, 3.178], [-4.557, 3.399, 3.178], [-1.519, 3.399, 3.178], [-7.596, 1.509, 3.866], [-4.557, 1.509, 3.866], [-1.519, 1.509, 3.866], [-9.115, 5.727, 4.196], [-6.076, 5.727, 4.196], [-3.038, 5.727, 4.196], [-7.596, 4.734, 4.484], [-4.557, 4.734, 4.484], [-1.519, 4.734, 4.484], [-9.113, 1.865, 5.068], [-6.081, 1.87, 5.064], [-3.036, 1.903, 5.018], [-7.61, 4.307, 6.307], [-4.569, 4.232, 6.252], [-1.49, 4.295, 6.287], [-3.036, 1.406, 6.746], [-6.068, 1.394, 6.819], [-9.123, 1.393, 6.825], [-4.542, 0.408, 7.116], [-1.536, 0.396, 7.117], [-7.592, 0.451, 7.237], [-3.037, 4.603, 7.362], [-6.078, 4.626, 7.396], [-9.112, 4.671, 7.472], [-3.028, 2.729, 8.073], [-9.097, 2.752, 8.164], [-6.091, 2.74, 8.176], [-4.572, 4.759, 8.763], [-1.49, 4.792, 8.888], [-7.598, 4.752, 8.977], [-1.519, 2.929, 9.462], [-7.602, 2.859, 9.47], [-4.56, 2.904, 9.499], [-4.601, 1.007, 9.738], [-1.402, 1.047, 9.736], [-2.994, 0.163, 9.772], [-7.595, 1.045, 10.039], [-1.517, 6.035, 10.349], [-7.558, 6.064, 10.384], [-3.034, 3.164, 10.616], [-9.144, 3.146, 11.008], [-5.945, 3.099, 11.01], [-4.27, 5.582, 11.456], [-7.557, 3.278, 12.363], [-9.716, 4.451, 12.453], [-2.949, 3.005, 12.458], [-7.756, 0.602, 12.459], [-0.795, 1.962, 12.503], [-5.303, 4.358, 12.516], [-5.436, 1.898, 12.585], [-2.722, 5.591, 12.638], [-7.279, 5.574, 12.745], [-3.323, 0.741, 12.756], [-8.803, 2.526, 14.437], [-1.8, 3.732, 14.49], [-9.1, 0.094, 14.501], [-6.685, 1.345, 14.509], [-4.262, 2.573, 14.547], [-8.515, 4.955, 14.543], [-2.109, 1.316, 14.564], [-3.922, 4.937, 14.566], [-6.368, 3.728, 14.588], [-4.525, 0.071, 14.605], [-9.712, 4.357, 16.531], [-0.897, 1.918, 16.549], [-2.715, 5.581, 16.546], [-3.023, 3.134, 16.561], [-3.328, 0.689, 16.554], [-5.152, 4.358, 16.573], [-5.465, 1.912, 16.562], [-7.291, 5.593, 16.568], [-7.587, 3.139, 16.555], [-7.901, 0.696, 16.535], [-1.81, 3.742, 18.57], [-2.113, 1.293, 18.568], [-3.936, 4.974, 18.573], [-4.242, 2.52, 18.57], [-4.551, 0.074, 18.572], [-6.373, 3.746, 18.568], [-6.682, 1.302, 18.565], [-8.506, 4.977, 18.566], [-8.806, 2.524, 18.564], [-9.105, 0.071, 18.567], [-3.022, 3.128, 20.583], [-3.334, 0.68, 20.583], [-5.158, 4.365, 20.573], [-5.462, 1.908, 20.585], [-7.291, 5.588, 20.562], [-7.593, 3.139, 20.576], [-7.895, 0.679, 20.583], [-9.715, 4.363, 20.592], [-0.898, 1.899, 20.61], [-2.724, 5.577, 20.579]]}, "structure_relaxed_in_r2scan": {"lattice_angstrom": [[-1.519, 6.128, 0.0], [-9.115, 0.0, 0.0], [-0.422, -0.275, 37.055]], "species": ["Cr", "Cr", "Cr", "Cr", "Cr", "Cr", "Cr", "Cr", "Cr", "Cr", "Cr", "Cr", "Cr", "Cr", "Cr", "Cr", "Cr", "Cr", "Cr", "Cr", "O", "O", "O", "O", "O", "Ga", "Ga", "Ga", "O", "O", "Ga", "O", "Ga", "Ga", "O", "O", "O", "O", "O", "O", "Ga", "Ga", "Ga", "O", "O", "O", "Ga", "Ga", "Ga", "O", "O", "O", "O", "O", "O", "Ga", "Ga", "Ga", "O", "O", "O", "Ga", "Ga", "Ga", "O", "O", "O", "O", "O", "O", "Ga", "Ga", "Ga", "O", "O", "O", "Ga", "Ga", "Ga", "O", "O", "O", "O", "O", "O", "Ga", "Ga", "Ga", "O", "O", "O", "Ga", "Ga", "Ga", "O", "O", "O", "O", "O", "O", "Ga", "Ga", "Ga", "O", "O", "O", "Ga", "Ga", "Ga", "O", "O", "O", "O", "O", "O", "Ga", "Ga", "Ga", "O", "O", "O", "Ga", "Ga", "Ga", "O", "O", "O", "O", "O", "O", "Ga", "Ga", "Ga", "O", "O", "Ga", "O", "Ga", "Ga", "O", "O", "O", "O", "Cr", "Cr", "Cr", "Cr", "Cr", "Cr", "Cr", "Cr", "Cr", "Cr", "Cr", "Cr", "Cr", "Cr", "Cr", "Cr", "Cr", "Cr", "Cr", "Cr", "Cr", "Cr", "Cr", "Cr", "Cr", "Cr", "Cr", "Cr", "Cr", "Cr", "Cr", "Cr", "Cr", "Cr", "Cr", "Cr", "Cr", "Cr", "Cr", "Cr", "Cr", "Cr", "Cr", "Cr", "Cr", "Cr", "Cr", "Cr", "Cr", "Cr"], "cartesian_positions_angstrom": [[-5.952, 4.056, -14.521], [-6.24, 1.558, -14.507], [-3.821, 2.796, -14.498], [-3.523, 5.261, -14.478], [-4.105, 0.324, -14.459], [-8.383, 2.797, -14.483], [-8.091, 5.254, -14.453], [-1.657, 1.528, -14.47], [-1.402, 4.028, -14.466], [-8.665, 0.329, -14.415], [-5.014, 2.168, -12.595], [-2.552, 3.36, -12.622], [-7.058, 3.361, -12.571], [-9.63, 2.221, -12.524], [-2.972, 0.957, -12.479], [-7.516, 1.011, -12.435], [-6.949, 5.87, -12.419], [-2.364, 5.731, -12.417], [-9.221, 4.521, -12.344], [-4.689, 4.511, -12.362], [-6.249, 4.553, -11.255], [-9.063, 0.855, -11.245], [-4.474, 0.957, -11.206], [-3.815, 5.921, -11.113], [-8.376, 5.956, -11.072], [-1.469, 3.431, -10.262], [-4.506, 3.274, -10.19], [-7.66, 3.357, -10.156], [-6.114, 2.368, -9.629], [-2.933, 2.38, -9.61], [-3.042, 0.494, -9.459], [-9.161, 2.518, -9.367], [-6.094, 0.507, -9.416], [-9.131, 0.638, -9.317], [-1.532, 4.834, -8.89], [-4.571, 4.695, -8.808], [-7.596, 4.737, -8.787], [-4.549, 0.628, -8.168], [-7.596, 0.645, -8.104], [-1.55, 0.627, -8.103], [-6.072, 4.824, -7.433], [-3.057, 4.842, -7.439], [-9.114, 4.839, -7.422], [-6.072, 2.946, -7.002], [-3.048, 2.964, -7.012], [-9.12, 2.987, -6.888], [-4.556, 1.947, -6.796], [-1.529, 1.981, -6.777], [-7.599, 1.98, -6.76], [-1.53, 5.223, -6.273], [-7.586, 5.244, -6.257], [-4.567, 5.237, -6.258], [-7.594, 1.461, -5.007], [-4.556, 1.478, -5.023], [-1.524, 1.469, -5.015], [-1.519, 4.751, -4.484], [-7.596, 4.751, -4.484], [-4.557, 4.751, -4.484], [-9.115, 3.757, -4.196], [-6.076, 3.757, -4.196], [-3.038, 3.757, -4.196], [-9.115, 1.848, -3.866], [-6.076, 1.848, -3.866], [-3.038, 1.848, -3.866], [-1.519, 6.085, -3.178], [-7.596, 6.085, -3.178], [-4.557, 6.085, -3.178], [-7.596, 2.013, -2.462], [-4.557, 2.013, -2.462], [-1.519, 2.013, -2.462], [-7.596, 0.123, -1.775], [-4.557, 0.123, -1.775], [-1.519, 0.123, -1.775], [-9.115, 4.341, -1.445], [-6.076, 4.341, -1.445], [-3.038, 4.341, -1.445], [-7.596, 3.348, -1.156], [-4.557, 3.348, -1.156], [-1.519, 3.348, -1.156], [-9.115, 0.476, -0.616], [-6.076, 0.476, -0.616], [-3.038, 0.476, -0.616], [-7.596, 2.88, 0.616], [-4.557, 2.88, 0.616], [-1.519, 2.88, 0.616], [-9.115, 0.008, 1.156], [-6.076, 0.008, 1.156], [-3.038, 0.008, 1.156], [-9.115, 5.143, 1.445], [-6.076, 5.143, 1.445], [-3.038, 5.143, 1.445], [-9.115, 3.233, 1.775], [-6.076, 3.233, 1.775], [-3.038, 3.233, 1.775], [-9.115, 1.343, 2.462], [-6.076, 1.343, 2.462], [-3.038, 1.343, 2.462], [-7.596, 3.399, 3.178], [-4.557, 3.399, 3.178], [-1.519, 3.399, 3.178], [-7.596, 1.509, 3.866], [-4.557, 1.509, 3.866], [-1.519, 1.509, 3.866], [-9.115, 5.727, 4.196], [-6.076, 5.727, 4.196], [-3.038, 5.727, 4.196], [-7.596, 4.734, 4.484], [-4.557, 4.734, 4.484], [-1.519, 4.734, 4.484], [-9.115, 1.853, 5.041], [-6.078, 1.856, 5.038], [-3.037, 1.88, 4.998], [-7.608, 4.289, 6.278], [-4.566, 4.231, 6.234], [-1.492, 4.27, 6.258], [-3.036, 1.395, 6.749], [-6.068, 1.388, 6.819], [-9.125, 1.393, 6.828], [-4.546, 0.387, 7.048], [-1.532, 0.377, 7.04], [-7.594, 0.42, 7.124], [-3.025, 4.588, 7.376], [-6.084, 4.61, 7.406], [-9.114, 4.654, 7.476], [-3.031, 2.72, 8.047], [-9.099, 2.751, 8.133], [-6.086, 2.733, 8.14], [-4.569, 4.744, 8.741], [-1.503, 4.782, 8.845], [-7.593, 4.749, 8.932], [-1.516, 2.922, 9.486], [-7.601, 2.866, 9.476], [-4.556, 2.878, 9.492], [-4.599, 0.991, 9.69], [-1.419, 1.031, 9.664], [-3.0, 0.147, 9.762], [-7.605, 1.035, 9.879], [-1.51, 6.066, 10.339], [-7.602, 6.1, 10.386], [-3.043, 3.134, 10.616], [-9.162, 3.137, 10.987], [-5.977, 3.078, 10.978], [-4.287, 5.566, 11.442], [-7.57, 3.212, 12.406], [-9.716, 4.449, 12.441], [-2.982, 3.013, 12.497], [-7.846, 0.621, 12.573], [-0.79, 1.949, 12.568], [-5.299, 4.32, 12.519], [-5.46, 1.876, 12.572], [-2.711, 5.554, 12.605], [-7.285, 5.573, 12.748], [-3.354, 0.734, 12.731], [-8.818, 2.544, 14.49], [-1.797, 3.739, 14.503], [-9.086, 0.071, 14.529], [-6.681, 1.344, 14.527], [-4.254, 2.56, 14.544], [-8.495, 4.954, 14.552], [-2.111, 1.304, 14.556], [-3.917, 4.94, 14.552], [-6.372, 3.733, 14.567], [-4.527, 0.078, 14.598], [-9.712, 4.361, 16.538], [-0.886, 1.924, 16.555], [-2.713, 5.58, 16.546], [-3.022, 3.145, 16.556], [-3.318, 0.69, 16.55], [-5.15, 4.372, 16.568], [-5.449, 1.914, 16.561], [-7.289, 5.604, 16.571], [-7.576, 3.142, 16.566], [-7.891, 0.701, 16.548], [-1.803, 3.75, 18.568], [-2.107, 1.298, 18.554], [-3.93, 4.983, 18.565], [-4.238, 2.526, 18.552], [-4.542, 0.085, 18.57], [-6.368, 3.754, 18.56], [-6.674, 1.309, 18.567], [-8.494, 4.986, 18.561], [-8.801, 2.533, 18.556], [-9.096, 0.085, 18.562], [-3.019, 3.138, 20.566], [-3.333, 0.688, 20.574], [-5.146, 4.368, 20.565], [-5.464, 1.911, 20.57], [-7.282, 5.594, 20.552], [-7.586, 3.152, 20.562], [-7.896, 0.688, 20.569], [-9.707, 4.375, 20.576], [-0.9, 1.911, 20.596], [-2.714, 5.585, 20.57]]}}, {"contact_face": "(110)", "contact_strains_percent": [3.9, -5.0], "area_angstrom2": 55.9, "formula": "Cr70Ga48O72", "electron_barrier_eV": 0.19, "hole_barrier_eV": 3.99, "interface_energy_J_per_m2": 2.42, "k_mesh": [4, 4, 1], "largest_force_eV_per_angstrom": 0.126, "relaxation_settled": true, "thickest_mixed_layer_angstrom": 0.0, "contact_atoms": 70, "contact_atoms_over_3.6_angstrom_from_the_semiconductors": 49, "structure_from_the_learned_potential": {"lattice_angstrom": [[4.557, 6.128, 0.0], [-4.557, 6.128, 0.0], [-0.673, 2.397, 37.007]], "species": ["Cr", "Cr", "Cr", "Cr", "Cr", "Cr", "Cr", "Cr", "Cr", "Cr", "Cr", "Cr", "Cr", "Cr", "Cr", "Cr", "Cr", "Cr", "Cr", "Cr", "O", "O", "O", "Ga", "Ga", "Ga", "O", "O", "O", "Ga", "Ga", "Ga", "O", "O", "O", "O", "O", "O", "Ga", "Ga", "Ga", "O", "O", "O", "Ga", "Ga", "Ga", "O", "O", "O", "O", "O", "O", "Ga", "Ga", "Ga", "O", "O", "O", "Ga", "Ga", "Ga", "O", "O", "O", "O", "O", "O", "Ga", "Ga", "Ga", "O", "O", "O", "Ga", "Ga", "Ga", "O", "O", "O", "O", "O", "O", "Ga", "Ga", "Ga", "O", "O", "O", "Ga", "Ga", "Ga", "O", "O", "O", "O", "O", "O", "Ga", "Ga", "Ga", "O", "O", "O", "Ga", "Ga", "Ga", "O", "O", "O", "O", "O", "O", "Ga", "Ga", "Ga", "O", "O", "O", "Ga", "Ga", "Ga", "O", "O", "O", "O", "O", "O", "Ga", "Ga", "Ga", "O", "O", "O", "Ga", "Ga", "Ga", "O", "O", "O", "Cr", "Cr", "Cr", "Cr", "Cr", "Cr", "Cr", "Cr", "Cr", "Cr", "Cr", "Cr", "Cr", "Cr", "Cr", "Cr", "Cr", "Cr", "Cr", "Cr", "Cr", "Cr", "Cr", "Cr", "Cr", "Cr", "Cr", "Cr", "Cr", "Cr", "Cr", "Cr", "Cr", "Cr", "Cr", "Cr", "Cr", "Cr", "Cr", "Cr", "Cr", "Cr", "Cr", "Cr", "Cr", "Cr", "Cr", "Cr", "Cr", "Cr"], "cartesian_positions_angstrom": [[1.893, 8.422, -14.517], [-2.709, 4.831, -14.466], [-0.415, 5.41, -14.46], [-0.44, 10.254, -14.436], [-0.4, 2.928, -14.424], [-0.435, 7.793, -14.388], [1.863, 5.975, -14.359], [4.125, 6.592, -14.35], [1.86, 3.54, -14.338], [-2.708, 7.242, -14.331], [-1.531, 3.815, -12.607], [0.766, 9.379, -12.59], [0.7, 7.004, -12.514], [-3.806, 5.546, -12.457], [3.024, 7.494, -12.387], [0.805, 1.919, -12.346], [-1.512, 8.821, -12.294], [-1.538, 6.194, -12.299], [0.573, 4.549, -12.3], [2.998, 5.076, -12.262], [-3.114, 6.544, -10.944], [0.048, 6.144, -10.896], [3.019, 6.377, -10.721], [0.064, 9.569, -10.239], [-1.526, 3.327, -10.232], [1.507, 3.424, -10.205], [-1.487, 8.435, -10.002], [0.022, 2.367, -9.675], [1.494, 8.487, -9.638], [1.526, 6.608, -9.448], [-0.028, 0.498, -9.435], [-1.52, 6.611, -9.418], [-1.544, 4.727, -8.898], [0.008, 10.867, -8.875], [1.527, 4.719, -8.836], [-0.014, 6.74, -8.142], [-3.027, 6.753, -8.143], [3.037, 6.74, -8.081], [-3.035, 4.834, -7.421], [-0.004, 4.834, -7.411], [3.036, 4.849, -7.401], [-1.518, 9.051, -7.212], [-0.004, 2.95, -7.077], [1.52, 9.081, -7.059], [0.0, 8.091, -6.797], [-3.038, 8.094, -6.796], [3.036, 8.088, -6.772], [-1.52, 5.22, -6.284], [0.003, 11.329, -6.282], [1.515, 5.206, -6.274], [3.039, 7.587, -5.029], [-0.007, 7.603, -5.048], [-3.033, 7.605, -5.048], [-1.519, 4.751, -4.484], [0.0, 10.878, -4.484], [1.519, 4.751, -4.484], [-1.519, 9.885, -4.196], [0.0, 3.757, -4.196], [1.519, 9.885, -4.196], [-1.519, 7.976, -3.866], [0.0, 1.848, -3.866], [1.519, 7.976, -3.866], [-1.519, 6.085, -3.178], [0.0, 12.213, -3.178], [1.519, 6.085, -3.178], [3.038, 8.141, -2.462], [0.0, 8.141, -2.462], [-3.038, 8.141, -2.462], [3.038, 6.251, -1.775], [0.0, 6.251, -1.775], [-3.038, 6.251, -1.775], [3.038, 4.341, -1.445], [0.0, 4.341, -1.445], [-3.038, 4.341, -1.445], [-1.519, 3.348, -1.156], [0.0, 9.476, -1.156], [1.519, 3.348, -1.156], [-1.519, 6.604, -0.616], [0.0, 0.476, -0.616], [1.519, 6.604, -0.616], [-1.519, 2.88, 0.616], [0.0, 9.008, 0.616], [1.519, 2.88, 0.616], [-1.519, 6.136, 1.156], [0.0, 0.008, 1.156], [1.519, 6.136, 1.156], [3.038, 5.143, 1.445], [0.0, 5.143, 1.445], [-3.038, 5.143, 1.445], [-1.519, 9.361, 1.775], [0.0, 3.233, 1.775], [1.519, 9.361, 1.775], [-1.519, 7.471, 2.462], [0.0, 1.343, 2.462], [1.519, 7.471, 2.462], [-1.519, 3.399, 3.178], [0.0, 9.527, 3.178], [1.519, 3.399, 3.178], [3.038, 7.636, 3.866], [0.0, 7.636, 3.866], [-3.038, 7.636, 3.866], [3.038, 5.727, 4.196], [0.0, 5.727, 4.196], [-3.038, 5.727, 4.196], [-1.519, 4.734, 4.484], [0.0, 10.861, 4.484], [1.519, 4.734, 4.484], [-1.512, 8.01, 5.048], [-0.0, 1.899, 5.028], [1.514, 8.009, 5.048], [-1.522, 4.284, 6.283], [0.001, 10.392, 6.285], [1.522, 4.279, 6.274], [0.004, 1.396, 6.771], [1.52, 7.519, 6.795], [-1.519, 7.521, 6.796], [-3.038, 6.53, 7.055], [3.043, 6.533, 7.066], [-0.001, 6.561, 7.21], [0.002, 4.636, 7.402], [3.041, 4.651, 7.409], [-3.042, 4.65, 7.423], [0.003, 2.744, 8.078], [-1.504, 8.873, 8.137], [1.509, 8.859, 8.144], [1.514, 4.766, 8.836], [-1.526, 4.743, 8.877], [0.027, 10.884, 8.899], [-0.002, 9.001, 9.416], [-1.488, 2.855, 9.435], [1.514, 2.875, 9.444], [-3.005, 7.123, 9.628], [3.03, 7.111, 9.653], [-0.023, 7.174, 9.996], [1.543, 6.066, 10.201], [-4.541, 6.163, 10.23], [-1.577, 6.044, 10.238], [0.027, 3.103, 10.719], [-1.56, 9.462, 10.892], [1.61, 9.058, 10.953], [0.044, 4.402, 12.26], [2.478, 4.93, 12.296], [0.029, 9.415, 12.295], [-0.002, 6.786, 12.3], [2.251, 7.574, 12.354], [0.011, 1.988, 12.39], [-2.254, 3.933, 12.462], [-2.202, 8.606, 12.516], [-2.28, 6.235, 12.592], [0.018, 11.794, 12.603], [1.204, 8.367, 14.336], [1.192, 5.937, 14.342], [1.191, 3.503, 14.362], [-1.073, 2.888, 14.36], [-1.07, 7.814, 14.393], [3.452, 6.549, 14.43], [-1.066, 5.35, 14.443], [-1.09, 10.195, 14.461], [-3.354, 4.65, 14.467], [-3.4, 7.187, 14.519], [-2.224, 8.703, 16.486], [0.045, 11.75, 16.491], [-2.225, 6.252, 16.473], [0.065, 6.866, 16.447], [0.044, 9.3, 16.467], [-2.233, 3.781, 16.454], [0.053, 4.408, 16.446], [2.327, 7.472, 16.44], [0.056, 1.967, 16.462], [2.327, 5.009, 16.455], [-1.087, 7.776, 18.501], [-3.366, 4.707, 18.499], [-1.09, 5.326, 18.504], [1.19, 5.936, 18.508], [1.194, 8.381, 18.504], [-1.088, 2.873, 18.508], [1.187, 3.492, 18.511], [3.47, 6.548, 18.51], [-3.368, 7.167, 18.514], [-1.089, 10.224, 18.512], [0.053, 6.865, 20.558], [-2.234, 3.781, 20.552], [0.052, 4.402, 20.576], [2.314, 5.009, 20.565], [2.326, 7.467, 20.567], [0.056, 1.966, 20.56], [-2.221, 8.703, 20.544], [0.045, 11.751, 20.539], [-2.223, 6.252, 20.52], [0.046, 9.301, 20.525]]}, "structure_relaxed_in_r2scan": {"lattice_angstrom": [[4.557, 6.128, 0.0], [-4.557, 6.128, 0.0], [-0.608, 2.29, 36.956]], "species": ["Cr", "Cr", "Cr", "Cr", "Cr", "Cr", "Cr", "Cr", "Cr", "Cr", "Cr", "Cr", "Cr", "Cr", "Cr", "Cr", "Cr", "Cr", "Cr", "Cr", "O", "O", "O", "Ga", "Ga", "Ga", "O", "O", "O", "Ga", "Ga", "Ga", "O", "O", "O", "O", "O", "O", "Ga", "Ga", "Ga", "O", "O", "O", "Ga", "Ga", "Ga", "O", "O", "O", "O", "O", "O", "Ga", "Ga", "Ga", "O", "O", "O", "Ga", "Ga", "Ga", "O", "O", "O", "O", "O", "O", "Ga", "Ga", "Ga", "O", "O", "O", "Ga", "Ga", "Ga", "O", "O", "O", "O", "O", "O", "Ga", "Ga", "Ga", "O", "O", "O", "Ga", "Ga", "Ga", "O", "O", "O", "O", "O", "O", "Ga", "Ga", "Ga", "O", "O", "O", "Ga", "Ga", "Ga", "O", "O", "O", "O", "O", "O", "Ga", "Ga", "Ga", "O", "O", "O", "Ga", "Ga", "Ga", "O", "O", "O", "O", "O", "O", "Ga", "Ga", "Ga", "O", "O", "O", "Ga", "Ga", "Ga", "O", "O", "O", "Cr", "Cr", "Cr", "Cr", "Cr", "Cr", "Cr", "Cr", "Cr", "Cr", "Cr", "Cr", "Cr", "Cr", "Cr", "Cr", "Cr", "Cr", "Cr", "Cr", "Cr", "Cr", "Cr", "Cr", "Cr", "Cr", "Cr", "Cr", "Cr", "Cr", "Cr", "Cr", "Cr", "Cr", "Cr", "Cr", "Cr", "Cr", "Cr", "Cr", "Cr", "Cr", "Cr", "Cr", "Cr", "Cr", "Cr", "Cr", "Cr", "Cr"], "cartesian_positions_angstrom": [[1.843, 8.51, -14.52], [-2.753, 4.905, -14.464], [-0.455, 5.47, -14.446], [-0.481, 10.353, -14.432], [-0.433, 2.998, -14.391], [-0.498, 7.884, -14.38], [1.806, 6.062, -14.374], [4.077, 6.666, -14.343], [1.844, 3.608, -14.355], [-2.749, 7.299, -14.338], [-1.622, 3.886, -12.611], [0.698, 9.479, -12.59], [0.66, 7.078, -12.502], [-3.797, 5.637, -12.423], [2.903, 7.546, -12.37], [0.555, 2.263, -12.36], [-1.556, 8.902, -12.327], [-1.578, 6.228, -12.309], [0.572, 4.638, -12.283], [2.947, 5.117, -12.269], [-3.009, 6.346, -10.807], [0.018, 6.215, -10.857], [3.004, 6.399, -10.705], [0.051, 9.53, -10.229], [-1.536, 3.366, -10.259], [1.554, 3.5, -10.234], [-1.518, 8.456, -9.924], [0.069, 2.33, -9.894], [1.513, 8.504, -9.591], [1.521, 6.634, -9.432], [-0.0, 0.493, -9.448], [-1.529, 6.603, -9.438], [-1.512, 4.715, -8.838], [0.001, 10.863, -8.84], [1.527, 4.741, -8.797], [-0.019, 6.752, -8.108], [-3.029, 6.752, -8.106], [3.056, 6.754, -8.069], [-3.035, 4.84, -7.431], [-0.006, 4.848, -7.422], [3.044, 4.863, -7.411], [-1.516, 9.075, -7.125], [-0.0, 2.945, -7.113], [1.52, 9.094, -6.997], [0.001, 8.097, -6.796], [-3.036, 8.099, -6.801], [3.039, 8.1, -6.782], [-1.519, 5.214, -6.259], [0.004, 11.341, -6.258], [1.516, 5.215, -6.255], [3.043, 7.613, -5.016], [-0.005, 7.616, -5.025], [-3.037, 7.629, -5.03], [-1.519, 4.751, -4.484], [0.0, 10.878, -4.484], [1.519, 4.751, -4.484], [-1.519, 9.885, -4.196], [0.0, 3.757, -4.196], [1.519, 9.885, -4.196], [-1.519, 7.976, -3.866], [0.0, 1.848, -3.866], [1.519, 7.976, -3.866], [-1.519, 6.085, -3.178], [0.0, 12.213, -3.178], [1.519, 6.085, -3.178], [3.038, 8.141, -2.462], [0.0, 8.141, -2.462], [-3.038, 8.141, -2.462], [3.038, 6.251, -1.775], [0.0, 6.251, -1.775], [-3.038, 6.251, -1.775], [3.038, 4.341, -1.445], [0.0, 4.341, -1.445], [-3.038, 4.341, -1.445], [-1.519, 3.348, -1.156], [0.0, 9.476, -1.156], [1.519, 3.348, -1.156], [-1.519, 6.604, -0.616], [0.0, 0.476, -0.616], [1.519, 6.604, -0.616], [-1.519, 2.88, 0.616], [0.0, 9.008, 0.616], [1.519, 2.88, 0.616], [-1.519, 6.136, 1.156], [0.0, 0.008, 1.156], [1.519, 6.136, 1.156], [3.038, 5.143, 1.445], [0.0, 5.143, 1.445], [-3.038, 5.143, 1.445], [-1.519, 9.361, 1.775], [0.0, 3.233, 1.775], [1.519, 9.361, 1.775], [-1.519, 7.471, 2.462], [0.0, 1.343, 2.462], [1.519, 7.471, 2.462], [-1.519, 3.399, 3.178], [0.0, 9.527, 3.178], [1.519, 3.399, 3.178], [3.038, 7.636, 3.866], [0.0, 7.636, 3.866], [-3.038, 7.636, 3.866], [3.038, 5.727, 4.196], [0.0, 5.727, 4.196], [-3.038, 5.727, 4.196], [-1.519, 4.734, 4.484], [0.0, 10.861, 4.484], [1.519, 4.734, 4.484], [-1.514, 7.996, 5.027], [-0.005, 1.87, 5.016], [1.518, 7.984, 5.034], [-1.526, 4.271, 6.259], [-0.0, 10.398, 6.261], [1.524, 4.271, 6.253], [0.001, 1.384, 6.782], [1.517, 7.516, 6.806], [-1.521, 7.516, 6.797], [-3.038, 6.517, 6.996], [3.039, 6.54, 7.116], [-0.003, 6.538, 7.124], [-0.005, 4.622, 7.407], [3.044, 4.636, 7.423], [-3.042, 4.644, 7.435], [-0.02, 2.732, 8.063], [-1.497, 8.862, 8.109], [1.51, 8.857, 8.119], [1.508, 4.755, 8.789], [-1.527, 4.756, 8.843], [0.004, 10.897, 8.85], [0.005, 9.013, 9.446], [-1.508, 2.873, 9.446], [1.518, 2.86, 9.43], [-3.033, 7.115, 9.586], [2.966, 7.167, 9.893], [-0.01, 7.164, 9.907], [1.472, 5.991, 10.228], [-4.54, 6.13, 10.26], [-1.574, 6.087, 10.235], [0.039, 3.102, 10.696], [-1.537, 9.413, 10.851], [1.508, 9.186, 10.875], [0.08, 4.396, 12.262], [2.455, 4.895, 12.277], [0.04, 9.421, 12.321], [0.027, 6.74, 12.334], [2.452, 7.322, 12.3], [0.104, 1.975, 12.375], [-2.283, 3.88, 12.449], [-2.189, 8.574, 12.506], [-2.238, 6.177, 12.588], [0.074, 11.77, 12.612], [1.204, 8.361, 14.348], [1.18, 5.928, 14.336], [1.211, 3.469, 14.37], [-1.061, 2.862, 14.344], [-1.042, 7.774, 14.383], [3.45, 6.535, 14.397], [-1.06, 5.31, 14.437], [-1.087, 10.192, 14.448], [-3.345, 4.627, 14.466], [-3.386, 7.149, 14.518], [-2.211, 8.671, 16.463], [0.054, 11.733, 16.476], [-2.212, 6.226, 16.436], [0.073, 6.835, 16.44], [0.064, 9.272, 16.451], [-2.221, 3.755, 16.441], [0.071, 4.382, 16.43], [2.342, 7.443, 16.413], [0.062, 1.939, 16.437], [2.343, 4.994, 16.429], [-1.067, 7.746, 18.469], [-3.351, 4.683, 18.466], [-1.074, 5.297, 18.478], [1.203, 5.912, 18.478], [1.203, 8.358, 18.48], [-1.075, 2.848, 18.476], [1.202, 3.467, 18.479], [3.481, 6.527, 18.478], [-3.357, 7.142, 18.491], [-1.084, 10.207, 18.486], [0.062, 6.828, 20.527], [-2.21, 3.759, 20.521], [0.064, 4.379, 20.541], [2.336, 4.99, 20.52], [2.338, 7.445, 20.521], [0.07, 1.94, 20.519], [-2.215, 8.682, 20.506], [0.062, 11.725, 20.521], [-2.205, 6.221, 20.479], [0.06, 9.279, 20.494]]}}], "notes_on_the_results": {"notes": ["at electron barriers under 0.31 eV the Fermi level is inside r²SCAN's own conduction band, whose electrons may hold the barrier up", "the search could add or remove atoms at the chemical potentials given, as if from a reservoir, and the interface energy includes what that gained; had the two crystals been their only source, with pure elements left over, the same cells would give 2.39 J/m², or less if those elements reacted in turn", "the valence edge is the highest level on the k-mesh, without spin–orbit coupling, so the gap and the hole barrier may be a little over this method's converged values"]}, "run_times": ["structure search with the learned potential PET-MAD, 6 runs (124 to 241 atoms): 563 to 1,165 s each on 16 vCPUs (AMD EPYC, Intel Xeon).", "r²SCAN relaxation, 3 runs (190 to 241 atoms): 352 to 919 s each on 16 vCPUs (AMD EPYC, Intel Xeon).", "r²SCAN single point (241 atoms): 935 s on 16 vCPUs (AMD EPYC).", "r²SCAN single point, 2 runs (190 to 193 atoms): 348 to 394 s each on 16 vCPUs (Intel Xeon)."]}